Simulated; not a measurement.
{"formula": "Rh2IrZn8", "space_group": "Immm", "property": "Mössbauer parameters", "of": {"nucleus": "193Ir"}, "method": {"name": "r²SCAN", "program": "dft", "known_error": "These runs use's own PAW data, which differ from the ground state's."}, "notes": ["Spin–orbit coupling is left out, which can move the gradients at and beside Ir. In our tests it moved some heavy elements' by next to nothing, and Bi's in Bi₂Se₃ by over half."], "structure": {"cell": {"a": 4.104, "b": 6.695, "c": 11.207}, "sites": [["Rh", "4i", 0, 0, 0.2863], ["Ir", "2a", 0, 0, 0], ["Zn", "4h", 0, 0.1872, 0.5], ["Zn", "4j", 0.5, 0, 0.1448], ["Zn", "8l", 0, 0.3004, 0.1438]], "relaxed_in": "r²SCAN", "starting_structure": "a calculated one from the Alexandria database"}, "values": {"sites": {"Ir": {"isomer_shift_mm_per_s": -0.68, "quadrupole_splitting_mm_per_s": 1.8, "Vzz_1e21_V_per_m2": 11.6, "asymmetry": 0.21, "Vzz_axis": "along a"}}}, "ground_state": {"method": "r²SCAN", "program": "dft", "energy_above_hull_meV_per_atom": 53, "magnetic_order": "none"}, "notes_on_the_results": {"notes": ["The parameters are for atoms at rest. Velocities are for the γ ray of 73 keV. The splitting has the sign of eQVzz, for the ground level's tabulated quadrupole moment Q of +751 mb (Stone, IAEA, INDC(NDS)-0833, 2021).", "By Löwdin's projections in the DFT code, Ir's d orbitals hold 8.60 electrons, and dxy + dx²−y² − (dxz + dyz)/2 − dz² is −0.05, with z along the axis of Vzz. These counts move charge from anions to cations, so they compare only between sites with like neighbours, and to about 0.03 electron. A positive imbalance makes Vzz more positive, but uneven p orbitals, which aren't counted, often outweigh it.", "The isomer shift is against Ir metal, from the density at the nucleus by a straight line that is fitted to the measured shifts of 7 sites. So few sites make the known error itself unsure, and five of them are complex ions, which we calculated in salts of our own choice."]}, "run_times": {"this_property": ["r²SCAN single point with electric field gradients (11 atoms, 1,296 k-points): 54 s on 4 vCPUs (Intel Xeon).", "r²SCAN single point with electric field gradients on a coarser k-mesh as a check (11 atoms, 648 k-points): 34 s on 4 vCPUs (Intel Xeon).", "r²SCAN single point (11 atoms, 648 k-points): 40 s on 4 vCPUs (AMD EPYC).", "Together these used 8.5 vCPU-minutes."]}}